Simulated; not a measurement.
{"material": "amorphous Si₆₃Ca₃₇ oxide", "family": "silicate glasses and oxynitrides", "design": {"base": "Si", "second": "Ca", "second_percent": 37, "third": null, "third_percent": 0, "fourth": null, "fourth_percent": 0, "nitrogen": 0}, "nominal_atomic_percent": {"Ca": 14.07, "O": 61.98, "Si": 23.95}, "method": "The learned potential PET-MAD-S 1.6 cooled 6 melts of about 100 atoms (starting temperature 3200 to 4200 K) at 71 to 92 K/ps, with its pressure corrected to DFT's, to 45% of their starting temperature, and then to 300 K in a few ps. r²SCAN+rVV10 then relaxed each glass's atoms and volume at 0 K. Springs kept the hot anions from pairing. So fast a quench leaves more disorder than a real glass has, and the composition may really crystallise or unmix. VASP then calculated the cells in r²SCAN+rVV10 at one k-point, without spin. A learned potential proposes how the ions follow a strain or a field, and directions in which it slides are pinned. That can leave one cell's modulus a fifth too high. The moduli are Voigt's averages, an upper bound. Neighbours are counted within 1.32 times the cation's usual distance to its three nearest anions, and their means are over the cations. The mean bond length averages each kind of bond's median. The formation energy is from the elements' crystals and molecules, with no correction. The electrons' responses are plain r²SCAN's. The spectrum is of independent electrons on a finer mesh, with the empty bands raised by HSE06's shift. Tauc's line is fitted where α is 30,000 to 200,000 per cm, and no gap is given where it ends well below the cells' lowest transitions. The index is at 633 nm, from ε∞ in a finite field, with that spectrum's dispersion.", "check_against_measurements": {"summary": "Against measurements on dense films and bulk glasses of oxides and oxynitrides, this method's mean error, and its root-mean-square error in a change, were: density 1% low and 5% (45 cases); Young's modulus 18% low and 21% (29 cases); index 1% high and 3% (34 cases); dielectric constant κ 3% low and 37% (76 cases); Tauc gap 13% low and 23% (31 cases, and 1 with no value). Over amorphous materials of all sorts, they were 1% high and 2% for 50 bond lengths, and 1% high and 13% for 53 coordination numbers. No formation energy or thermal conductivity was compared.", "properties": {"density": {"bar": "met", "least_change_taken_as_resolved": "12%"}, "Young's modulus": {"bar": "missed, with an error in a change of 21% (23% among films), against a bar of 11% and 64% for predicting no change", "least_change_taken_as_resolved": "26%"}, "refractive index": {"bar": "missed, with an error in a change of 4.1% among films, against a bar of 3.5% and 19% for predicting no change", "least_change_taken_as_resolved": "7%"}, "dielectric constant κ": {"bar": "missed, with an error in a change of 37% (45% among films), against a bar of 15% and 90% for predicting no change", "least_change_taken_as_resolved": "57%"}, "Tauc gap": {"bar": "missed, with an error in a change of 23%, against a bar of 9% and 39% for predicting no change", "least_change_taken_as_resolved": "26%"}, "mean bond length": {"bar": "missed, with an error in a change of 2.7% among films, against a bar of 2% and 22% for predicting no change", "least_change_taken_as_resolved": "4%"}, "mean coordination number": {"bar": "missed, with an error in a change of 13% (15% among films), against a bar of 10% and 69% for predicting no change", "least_change_taken_as_resolved": "17%"}}}, "density_g_per_cm3": {"mean": 2.697, "standard_error": 0.015, "cells": 6}, "youngs_modulus_gpa": {"mean": 68.298, "standard_error": 4.157, "cells": 6}, "refractive_index": {"mean": 1.599, "standard_error": 0.002, "cells": 4}, "static_dielectric_constant": {"mean": 7.153, "standard_error": 0.067, "cells": 4}, "tauc_gap_ev": {"mean": 6.543, "standard_error": 0.07, "cells": 4}, "mean_coordination": {"mean": 4.838, "standard_error": 0.016, "cells": 6}, "mean_bond_length_angstrom": {"mean": 1.997, "standard_error": 0.002, "cells": 6}, "formation_energy_ev_per_atom": {"mean": -3.138, "standard_error": 0.003, "cells": 6}, "neighbours": {"Ca": {"O": {"number": 6.25, "median_distance_angstrom": 2.401}}, "O": {"Ca": {"number": 1.411, "median_distance_angstrom": 2.401}, "Si": {"number": 1.554, "median_distance_angstrom": 1.63}}, "Si": {"O": {"number": 4.014, "median_distance_angstrom": 1.63}}}, "spectrum": {"note": "Near and below the gap it includes the defect states that so fast a quench leaves.", "photon_energy_ev": [5.5, 6.0, 6.5, 7.0, 7.5, 8.0, 8.5, 9.0, 9.5], "epsilon_2": [0.0, 0.004, 0.031, 0.114, 0.235, 0.437, 0.883, 1.415, 1.906]}, "notes_on_the_results": {"remarks": ["HSE06's highest filled and lowest empty levels at Γ, which may be a defect's, lie 5.73, 5.83, 5.85, 5.93 eV apart in the cells. It puts the six levels on each side of the gap 1.18 eV further apart, on average, than r²SCAN does.", "Tauc's line is fitted to the cells' mean r²SCAN spectrum of independent electrons, raised by that much, where α is 30,000 to 200,000 cm⁻¹. α first reaches 10,000 cm⁻¹ at 6.70 eV and 100,000 cm⁻¹ at 8.10 eV.", "The cells' own indices are 1.597, 1.598, 1.597, 1.604, and those cells' mean density is 2.693 g/cm³."]}, "run_times": ["melt and quench on the learned potential PET-MAD-S 1.6, 6 runs (100 atoms): 3,777 to 4,693 s each on 4 vCPUs (Intel Xeon).", "r²SCAN+rVV10 relaxation in VASP, 6 runs (100 atoms): 289 to 937 s each on 16 vCPUs (AMD EPYC, Intel Xeon).", "r²SCAN response to a field in VASP, 4 runs (100 atoms): 922 to 1,825 s each on 16 vCPUs (AMD EPYC, Intel Xeon).", "r²SCAN+rVV10 force constants in VASP, 4 runs (100 atoms): 469 to 948 s each on 16 vCPUs (AMD EPYC, Intel Xeon).", "r²SCAN+rVV10 elastic constants in VASP, 6 runs (100 atoms): 632 to 1,237 s each on 16 vCPUs (AMD EPYC, Intel Xeon).", "HSE06 levels in VASP, 4 runs (100 atoms): 163 to 268 s each on 16 vCPUs (AMD EPYC, Intel Xeon).", "r²SCAN optical spectrum in VASP, 4 runs (100 atoms): 500 to 573 s each on 16 vCPUs (Intel Xeon)."]}